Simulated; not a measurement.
{"defect": "Ti in place of In", "place": "0.9 Å into the amorphous In₃GaZn₂O₈ from interface 2, amorphous In₃GaZn₂O₈ over amorphous HfO₂", "stack": "amorphous HfO₂ on amorphous In₃GaZn₂O₈", "series": ["an impurity on one In site of amorphous In₃GaZn₂O₈ (at atom In39) in a stack of amorphous HfO₂ on amorphous In₃GaZn₂O₈, by its element"], "model": "The clean cell has 260 atoms and is 11.0 × 11.0 Å in the plane. It repeats 14 Å of amorphous In₃GaZn₂O₈ and 12 Å of amorphous HfO₂, with no vacuum. The periodic stack has 14 Å of amorphous In₃GaZn₂O₈ and 12 Å of amorphous HfO₂, with two abrupt interfaces and no hydrogen. Both glasses were melted and quenched together, with walls to keep their cations from mixing, on the learned potential NEP89, and then annealed on the learned potential PET-MAD, while a restraint kept the layers from polarising along the normal. This one was chosen from 8 that r²SCAN relaxed, by their energies, gaps, built-in fields and odd coordinations. It was quenched as InGaZnO₄, and In then replaced half of the Ga, evenly in depth and on the sites with more neighbours. r²SCAN aged it by keeping whichever of 812 local disturbances lowered it, and relaxed its atoms and its period at a fixed area. The glass rearranged on that replacement, with atoms moving by up to 2.3 Å, so a site may have other neighbours than in the InGaZnO₄ stack. The disorder of so small a cell leaves a built-in field of about 0.4 V/nm in the amorphous In₃GaZn₂O₈, in r²SCAN. It is one model of many possible local structures.", "method": "Plane-wave PAW DFT in our DFT code, with waves that fade out about a cutoff of 510 eV and end at 561, the one k-point (¼, ¼, ¼) and 0.01 eV of Gaussian smearing. The meta-GGA r²SCAN and the screened hybrid HSE06 each relaxed all the atoms, at a fixed lattice. The learned potential PET-MAD, which knows no charge, relaxed 46 starts near this site and proposed 10 forms. Rough neutral single points, and then the relaxed states' orbitals, suggested which charges could be stable with the Fermi level between about -0.2 and 3.9 eV on HSE06's scale below. No charge past ±4 was tried, nor past ±2 in a cell that differs from the clean one only by an O atom or an added H. r²SCAN relaxed the likeliest forms, and some that were built by rule, with the charge +1 or 0. In each charge that it held, it also relaxed any new form among the lowest two that another learned potential found from those forms and 32 or more distortions. That search had two rounds, whose starts and forms are counted together, repeats included. The second had more and other distortions, and handed up to twice as many forms to r²SCAN. HSE06 relaxed the lowest of them and further starts, with the charge +1, 0 or −1. Each charge's lowest state was then solved again, in every functional, with a free spin and a search for lower electronic states. A charge counts only if it stays at the defect. Its periodic images are removed by this study's own solution of Komsa and Pasquarello's model, with a Gaussian charge and a fitted dipole between layers of calculated permittivity, lined up at the far atoms. As a check, HSE06 relaxed each state again in a cell of twice the area, without that search. A layer's band edges are calculated apart, in the same functional on a k-mesh, and lined up by the potential at its inner atoms. They are the bulk material's, and lack a thin layer's confinement, though a monolayer's are those of the lone sheet. A crystal's have r²SCAN's shift from spin–orbit coupling, which nothing else has, and a glass's lie in the tails of its bands. No energy has vibrations or temperature.", "known_errors": "Against 10 measured levels of dangling bonds at Si and SiC under SiO₂, HSE06 was 0.58 eV off on average (28% of the gap). That failed our check, as it did no better between like cases than predicting no change. On Si its +1/0 levels were on average 0.31 eV too low (28%), and its 0/−1 levels 0.13 eV too high (12%). On SiC those of a C adatom over a second-layer C, which may not be the measured centre, were 2.01 eV too high (62%). Against 46 measured levels of main-group defects in bulk crystals, placed in the middle of such stacks' channels, HSE06 gave a value for 43, and was 0.13 eV off on average (7% of the gap). That missed our marks, but beat predicting no change between like cases. Against 24 measured levels of transition metals placed likewise, HSE06 was 0.18 eV off on average (13% of the gap). That passed our check. Against 9 measured levels in insulators, which are less surely assigned, HSE06 gave a value for 7, and was 0.54 eV off on average (8% of the insulator's calculated gap), mostly too low. That missed our marks, but beat predicting no change between like cases. Against 36 measured valence offsets at insulators, HSE06 was 0.73 eV off on average (36% of their size), mostly too low. That missed our marks, but beat predicting no change between like cases. HSE06's isotropic hyperfine couplings were a median of 22% from 9 measured ones. That missed our marks, but beat predicting no change between like cases. A 4×4 k-mesh moved r²SCAN's formation energies of seven defects by up to 0.03 eV (about 1%) in a stack on Si that is 12 Å wide, and a Si vacancy's by 0.18 eV (about 5%) in one of 11 Å. The search for forms had one round unless the method says two, and it can miss a lower one, above all in a glass. After one round, a harder search put some charge over 0.1 eV lower in r²SCAN in 18 of 70 random defects, by 0.55 eV on average (19% of those formation energies) and up to 1.3. After two, a third round did so in 8 of 50 others, by 0.47 eV on average (23% of those formation energies) and up to 1.0. A state with fewer than two unpaired electrons had our DFT code's light search for lower electronic states, and its standard one lowered none of 180 such states. In 139 defects, VASP's r²SCAN levels on the same structures differed by 0.02 eV on average (0.8% of the first layer's HSE06 gap).", "notes": ["A level within about 1 eV of an edge of amorphous In₃GaZn₂O₈ may be that of a carrier which the glass traps by itself, beside the defect.", "At a level outside the gap of amorphous In₃GaZn₂O₈, one of the two charges would in time give its carrier to those bands. It stays at the defect here, since this thin cell's gap is wider or its own atoms hold it."], "conventions": "Edges, levels and orbitals count from each functional's own valence edge of amorphous In₃GaZn₂O₈, where that layer comes nearest to the defect. A formation energy has the Fermi level there, and exchanges atoms with hcp Ti and tetragonal In. A solid element has its r²SCAN structure, a dense k-mesh, and no spin unless it's Cr, Mn, Fe, Co or Ni. A hybrid's energy for a metal is a doubtful zero, as the program often warned there of an unstable state, and its search lowered Co and Ni by 0.1 to 0.3 eV an atom. Atoms keep their numbers in the clean stack. The near atoms' places count from the defect's centre, with z across the layers. Each is at its periodic image nearest that, so a bond may cross the cell's edge. An IAO charge is an atom's charge in our DFT code's intrinsic atomic orbitals. A distortion includes any shift of whole layers against each other, which so small a cell can exaggerate.", "the_site_in_the_clean_stack_in_HSE06": {"atoms": [{"atom": "In39", "bonds_angstrom": ["O 2.118", "O 2.139", "O 2.157", "O 2.259", "O 2.313", "O 2.335"], "iao_charge": 1.18}]}, "band_edges_eV": {"HSE06": {"amorphous In₃GaZn₂O₈": {"valence": 0.0, "conduction": 2.26}, "amorphous HfO₂": {"valence": 0.0, "conduction": 5.56}}, "HISS": {"amorphous In₃GaZn₂O₈": {"valence": 0.0, "conduction": 3.19}, "amorphous HfO₂": {"valence": 0.0, "conduction": 6.36}}, "TASK": {"amorphous In₃GaZn₂O₈": {"valence": 0.0, "conduction": 2.07}, "amorphous HfO₂": {"valence": -0.18, "conduction": 5.14}}, "r²SCAN": {"amorphous In₃GaZn₂O₈": {"valence": 0.0, "conduction": 1.18}, "amorphous HfO₂": {"valence": -0.1, "conduction": 4.34}}}, "lowest held charges as the Fermi level rises through the gap of amorphous In₃GaZn₂O₈": {"HSE06": ["+1"], "HISS": ["+1"], "TASK": ["+1"], "r²SCAN": ["+1"]}, "charge_transition_levels": [{"charges": "+1/0", "eV": {"HSE06": 3.16, "HISS": 3.31, "TASK": 2.6}, "against amorphous In₃GaZn₂O₈": {"over the conduction edge": ["HSE06", "HISS", "TASK"]}, "in_HSE06": {"both_charges_can_be_the_lowest": true, "note": "The two charges differ in their bonds, so the distortion and any relaxation energy include that rebonding, which may have a barrier.", "from the edges of amorphous In₃GaZn₂O₈, eV": {"over_valence": 3.16, "under_conduction": -0.89}, "from the edges of amorphous HfO₂, eV": {"over_valence": 3.15, "under_conduction": 2.4}, "at the fixed atoms of charge 0": {"vertical_level_eV": 1.82, "relaxation_energy_eV": 1.34}, "eV in a cell of twice the area": 3.17}}], "charge_states": [{"charge": "+1", "formation_energy_eV": {"HSE06": -6.62, "HISS": -7.31, "r²SCAN": -5.41}, "in_HSE06": {"net_spin_moment_mu_B": 0, "atoms": [{"atom": "Ti261", "bonds_angstrom": {"O125": 1.763, "O61": 1.834, "O70": 1.955, "O225": 2.018, "O181": 2.176}, "iao_charge": 1.54}, {"atom": "In27", "bonds_angstrom": {"O181": 2.076, "O75": 2.093, "O81": 2.094, "O240": 2.191, "O234": 2.194}, "iao_charge": 1.16, "iao_charge_in_the_clean_stack": 1.16}, {"atom": "O207", "bonds_angstrom": {"Hf149": 2.092, "In31": 2.098, "Hf150": 2.193}, "bond_angles_degrees": [105.0, 112.0, 143.0], "iao_charge": -0.81, "iao_charge_in_the_clean_stack": -0.83}, {"atom": "O125", "bonds_angstrom": {"Ti261": 1.763, "Hf162": 2.163}, "bond_angles_degrees": [130.7], "iao_charge": -0.76, "iao_charge_in_the_clean_stack": -0.88}, {"atom": "Hf155", "bonds_angstrom": {"O186": 2.026, "O256": 2.031, "O230": 2.054, "O189": 2.096, "O192": 2.123, "O106": 2.345}, "iao_charge": 1.55, "iao_charge_in_the_clean_stack": 1.55}, {"atom": "O238", "bonds_angstrom": {"Zn46": 1.915, "In35": 2.08, "Hf149": 2.094}, "bond_angles_degrees": [108.5, 119.5, 132.0], "iao_charge": -0.99, "iao_charge_in_the_clean_stack": -1.0}], "new_bonds_angstrom": {"In27–O240": 2.19, "O61–Ti261": 1.83, "O70–Ti261": 1.95, "O125–Ti261": 1.76, "O181–Ti261": 2.18, "O225–Ti261": 2.02}, "broken_bonds_angstrom": {"In27–O207": 3.34, "O125–Hf155": 2.92, "Hf155–O238": 3.36}, "largest_move_of_a_host_atom_angstrom": {"within 5 Å": 0.68, "beyond": 0.47}, "localised_orbitals": [{"eV": 4.38, "spin": "both", "filling": 0.0, "share_on_the_near_atoms": 0.47, "largest_shares": {"Ti261": 0.33}}, {"eV": 4.58, "spin": "both", "filling": 0.0, "share_on_the_near_atoms": 0.41, "largest_shares": {"Ti261": 0.27}}, {"eV": 4.81, "spin": "both", "filling": 0.0, "share_on_the_near_atoms": 0.84, "largest_shares": {"Ti261": 0.62}}], "included_correction_for_periodic_images_eV": 0.06, "near_atoms_angstrom": {"Ti261": [0.1, -0.05, -0.07], "O125": [-1.46, -0.29, -0.84], "O70": [-0.29, -1.19, 1.46], "O61": [1.05, -1.12, -1.22], "O225": [0.83, 1.37, -1.32], "O181": [1.8, 0.82, 0.98], "O102": [-0.51, 1.57, 1.99], "Zn50": [-2.41, -1.18, 1.41], "Ga7": [2.12, 2.33, -0.09], "Hf150": [2.51, 0.17, -2.28], "O75": [2.1, -2.49, 1.07], "In32": [-0.05, -3.31, 0.9], "O204": [-1.73, 1.92, -2.29], "In27": [3.07, -0.71, 1.59], "Hf162": [-2.1, 0.01, -2.89], "O230": [-2.2, -2.83, 0.46], "Zn52": [-1.93, 0.82, 3.11], "O96": [-3.31, 0.57, 1.68], "O192": [-0.31, -3.59, -1.34], "O106": [-1.05, -1.87, -3.2], "O240": [1.98, -0.34, 3.45], "Hf155": [-2.33, -2.98, -1.58], "O207": [3.44, -1.7, -1.59], "O256": [-3.47, -1.46, -2.3], "In31": [3.05, -3.49, -0.57], "Zn46": [-4.78, 0.2, 0.3], "O81": [4.8, 0.47, 1.7], "O238": [-5.09, -1.61, -0.25], "O234": [4.42, -2.3, 2.25], "O186": [-3.6, -4.44, -0.97], "O189": [-2.45, -4.11, -3.34], "In35": [-4.9, -3.15, 1.13], "Hf149": [5.41, -1.6, -2.28]}}, "change of HSE06's formation energy in a cell of twice the area, eV": 0.0, "higher_forms_without_the_electronic_search": {"HSE06": [{"eV_higher": 0.03, "net_spin_moment_mu_B": 0, "new_bonds_angstrom": {"O61–Ti261": 1.86, "O70–Ti261": 1.91, "O102–Ti261": 2.66, "O125–Ti261": 1.78, "O181–Ti261": 2.21, "O225–Ti261": 2.01}}]}}, {"charge": "0", "formation_energy_eV": {"HSE06": -3.46, "HISS": -4.01}, "in_HSE06": {"net_spin_moment_mu_B": 1, "atoms": [{"atom": "Ti261", "bonds_angstrom": {"O125": 1.921, "O70": 2.053, "O61": 2.069, "O225": 2.122, "O181": 2.218, "O102": 2.496}, "iao_charge": 1.44}], "new_bonds_angstrom": {"O61–Ti261": 2.07, "O70–Ti261": 2.05, "O102–Ti261": 2.5, "O125–Ti261": 1.92, "O181–Ti261": 2.22, "O225–Ti261": 2.12}, "largest_move_of_a_host_atom_angstrom": {"within 5 Å": 0.17, "beyond": 0.08}, "hirshfeld_spins": {"Ti261": 0.9}, "hyperfine_couplings_MHz": [{"atom": "Ti261", "isotope": "Ti-47", "isotropic": 20.6, "principal_values": [-2.2, 14.0, 49.9]}, {"atom": "In32", "isotope": "In-115", "isotropic": 26.1, "principal_values": [25.0, 25.2, 28.1]}, {"atom": "O125", "isotope": "O-17", "isotropic": 5.2, "principal_values": [4.1, 5.2, 6.3]}, {"atom": "O70", "isotope": "O-17", "isotropic": 2.4, "principal_values": [-3.9, 5.0, 6.0]}], "localised_orbitals": [{"eV": 2.09, "spin": "up", "filling": 1.0, "share_on_the_near_atoms": 0.97, "largest_shares": {"Ti261": 0.8}}, {"eV": 5.42, "spin": "up", "filling": 0.0, "share_on_the_near_atoms": 0.59, "largest_shares": {"Ti261": 0.43}}, {"eV": 5.56, "spin": "up", "filling": 0.0, "share_on_the_near_atoms": 0.65, "largest_shares": {"Ti261": 0.48}}, {"eV": 5.77, "spin": "down", "filling": 0.0, "share_on_the_near_atoms": 0.47, "largest_shares": {"Ti261": 0.29}}], "included_correction_for_periodic_images_eV": 0.0, "near_atoms_angstrom": {"Ti261": [0.0, 0.0, 0.0], "O125": [-1.55, -0.68, -0.9], "O70": [-0.41, -1.25, 1.57], "O61": [1.14, -1.11, -1.32], "O225": [0.87, 1.38, -1.35], "O181": [1.83, 0.78, 0.97], "O102": [-0.49, 1.5, 1.93], "Zn50": [-2.43, -1.26, 1.48], "Ga7": [2.09, 2.33, -0.1], "O204": [-1.69, 1.85, -2.13], "Hf150": [2.47, 0.21, -2.26], "O75": [2.02, -2.55, 1.03], "In32": [-0.07, -3.29, 0.93], "In27": [3.19, -0.79, 1.08], "Hf162": [-2.11, 0.01, -2.88], "O96": [-3.25, 0.59, 1.67], "Zn52": [-1.89, 0.77, 3.11]}}, "change of HSE06's formation energy in a cell of twice the area, eV": 0.01}], "charges_tried_and_not_held": {"HSE06": {"−1": "an electron lay in the stack's own empty states, wholly or in part"}, "r²SCAN": {"0": "an electron lay in the stack's own empty states, wholly or in part"}}, "agreement_of_the_functionals": {"formation_energies_of_one_sign": "2 of 2"}, "run_times": ["r²SCAN relaxation in our DFT code, 10 runs (260 atoms): 135 to 1,179 s each on 16 vCPUs (AMD EPYC, Intel Xeon).", "search of the defect's forms with the learned potential PET-MAD, 2 runs (260 atoms): 231 to 342 s each on 16 vCPUs (AMD EPYC).", "r²SCAN single point with a search for lower states in our DFT code, 2 runs (260 atoms): 209 to 240 s each on 32 vCPUs (AMD EPYC).", "r²SCAN rough single points on the proposed forms in our DFT code, 2 runs (260 atoms): 160 to 231 s each on 16 vCPUs (AMD EPYC, Intel Xeon).", "relaxations with a learned potential, and not DFT, 2 runs (260 atoms): 7 to 9 s each on one shared H100.", "HSE06 relaxation in our DFT code (260 atoms): 35 s on one H200.", "HSE06 single point with a search for lower states in our DFT code (260 atoms): 1,199 s on 32 vCPUs (AMD EPYC).", "HSE06 relaxation in our DFT code, 4 runs (260 atoms): 420 to 3,764 s each on 32 vCPUs (AMD EPYC, AMD EPYC 9755, Intel Xeon).", "HSE06 single point with a search for lower states in our DFT code, 3 runs (260 atoms): 65 to 103 s each on one H100.", "HISS single point with a search for lower states in our DFT code, 2 runs (260 atoms): 100 to 122 s each on one H100.", "HISS single point with a search for lower states in our DFT code (260 atoms): 1,479 s on 32 vCPUs (AMD EPYC).", "TASK single point with a search for lower states in our DFT code, 2 runs (260 atoms): 23 to 26 s each on one H100.", "TASK single point with a search for lower states in our DFT code (260 atoms): 177 s on 32 vCPUs (AMD EPYC).", "r²SCAN relaxation in our DFT code (260 atoms): 19 s on one H100.", "HSE06 relaxation in our DFT code, 3 runs (520 atoms): 41 to 202 s each on one H100."]}